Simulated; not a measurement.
{"formula": "Tl3U3ZrS8", "space_group": "R-3m", "property": "plasma frequency and Fermi velocity", "method": {"name": "r²SCAN+rVV10", "program": "The DFT code and BoltzTraP2 26.3.1", "known_error": "In our tests on 28 metals, its plasma frequencies missed the measured ones by 13% in the median and were mostly too high, most of all in the magnets Fe and FeSn, at 1.7 and 2.6 times the measured."}, "notes": ["BoltzTraP2 interpolated the bands from 1156 irreducible k-points. The sums over the Fermi surface are at 300 K, without spin–orbit coupling. The plasma frequency is Drude's, unscreened. All electrons are taken to have one mean free path λ, which isn't calculated. Correlations that make electrons heavier are left out.", "In reality an actinide's 5f bands are much changed by spin–orbit coupling and by correlation, which are left out, so these figures are only a rough guide wherever those bands reach the Fermi level.", "These are the figures of the magnetic order that is given, and can change much with that order.", "The remaining notes are on the crystal's structure and ground state.", "A partly filled 5f shell has several states in r²SCAN, and a calculation can end in one that is up to 0.1 eV per atom above the lowest, with another gap and another ranking of the magnetic orders.", "The ground state's moments on uranium are the spins alone, without the orbital moments that spin–orbit coupling brings. The real moments on uranium, and their order, may be quite different, or they may vanish.", "r²SCAN puts the filled 5f levels of uranium too high and the empty ones too low, which can close a gap, and then makes its magnetic order unreliable.", "r²SCAN+rVV10 can give a metal moments that are too large, or that the real one lacks, and can choose the wrong order."], "caution": "Some of these results are doubtful; see the notes after them.", "values": {"plasma_frequency_eV": 0.89, "rms_fermi_velocity_1e5_m_per_s": 2.27, "resistivity_times_mean_free_path_1e-16_ohm_m2": 164, "lowest_plasma_frequency_eV": 0.16, "highest_plasma_frequency_eV": 1.08, "resistivity_times_mean_free_path_along_best_axis_1e-16_ohm_m2": 113, "resistivity_times_mean_free_path_along_worst_axis_1e-16_ohm_m2": null, "spin_polarisation_of_current_percent": 99}, "structure": {"cell": {"a": 7.893, "c": 22.777}, "sites": [["Tl", "9d", 0.5, 0, 0.5], ["U", "9e", 0.5, 0, 0], ["Zr", "3a", 0, 0, 0], ["S", "6c", 0, 0, 0.2638], ["S", "18h", 0.1571, 0.8429, 0.0656]], "relaxed_in": "r²SCAN+rVV10", "starting_structure": "a calculated one from the Alexandria database"}, "ground_state": {"method": "r²SCAN+rVV10", "program": "dft", "energy_above_hull_meV_per_atom": 63, "magnetic_order": "ferromagnetic", "kind_of_order_is_decided_in_this_method": false}, "notes_on_the_results": {"notes": ["The plasma frequency is 1.08 eV in the ab plane and 0.16 along c, with a root mean square of 0.89.", "The resistivity times λ is 113 × 10⁻¹⁶ Ω m² in the ab plane and 2000 along c, with a harmonic mean of 164. A product of over 999 isn't given as a value, since it is only rough, and the k-mesh's noise can make it far too low.", "The mean plasma frequency is 0.89 eV for the majority spin and 0.06 eV for the minority spin, which add in squares. In these sums the two spins have 0.16 and 0.00 states per eV and atom. With one relaxation time, the current's spin polarisation is 99%, in favour of the majority spin.", "A plasma frequency under 0.2 eV may be mostly the k-mesh's noise.", "In this method it has few carriers, whose number rests on a slight overlap of the bands, so these figures are only rough.", "The remaining notes are on the crystal's structure and ground state.", "The magnetic order is undecided, since the lowest states are too close to rank with confidence.", "The ground state's bands, in r²SCAN+rVV10, touch or overlap only slightly, and that functional can close a real gap.", "Spin–orbit coupling takes the ground state's density of states at the Fermi level from 0.18 to 0.50 per eV per atom."]}, "run_times": {"this_property": ["r²SCAN+rVV10 single point with band energies, 10 runs (15 atoms, 400 k-points, spin-polarised): from 3.0 min (bands at 28 k-points) to 12 min (bands at 578 k-points) on 16 vCPUs (Intel Xeon), summing to 61 min.", "BoltzTraP2, band interpolation and Boltzmann transport, 5 runs (15 atoms): from 2 s (12 bands, 165 irreducible k-points) to 11 s (12 bands, 1,156 irreducible k-points) on 4 vCPUs, summing to 23 s.", "Together these used 16 vCPU-hours."]}}